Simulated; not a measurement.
{"formula": "Fe2C", "space_group": "Pnnm", "property": "surface energy and work function", "of": {"face": "(1 0 1)", "termination": "Fe, with C at 0.58 Å beneath it as cut"}, "method": {"name": "r²SCAN on a slab", "program": "dft", "known_error": "In our r²SCAN tests on four faces of Fe and Ni, work functions were 0.25 to 1.0 eV too low, and Fe's mean surface energy matched measurement; other magnets' are untested."}, "notes": ["The slab was started in the crystal's magnetic order, and no other was tried at the face.", "The surface stress is rough: in our test on one face of a metal, it went from 0.8 to 1.9 N/m with the mesh and the thickness.", "The moments are sizes, for each element's outermost atoms, however deep those lie. Each is within a sphere whose radius is about 0.4 of its atom's shortest bond, so a change in that bond at the face changes the value by that alone.", "The cut breaks 57.5 Fe–Fe (2.61 to 2.80 Å) and 16.4 Fe–C (1.91 Å) bonds per nm², for the two new faces together.", "The slab is bare and stoichiometric. A learned potential (PET-OMat) chose its cut and starting positions, from which r²SCAN relaxed it. A reconstruction may have been missed, and no other thickness was tried.", "The remaining notes are on the crystal's structure and ground state.", "r²SCAN puts the magnetic metals Cr, Fe and Co too low in energy beside many of their compounds, so one that has been made can seem unstable, most of all where that element is among its competing phases.", "r²SCAN can give a metal moments that are too large, or that the real one lacks, and can choose the wrong order."], "caution": "The crystal's structure or ground state is in some doubt; see the notes after the results.", "structure": {"cell": {"a": 4.215, "b": 4.815, "c": 2.798}, "sites": [["Fe", "4g", 0.2492, 0.3419, 0], ["C", "2a", 0, 0, 0]], "relaxed_in": "r²SCAN", "starting_structure": "a calculated one from the Materials Project", "slab": {"atoms": 30, "thickness_A": 11.7, "surface_cell": {"a": 4.81, "b": 5.06, "gamma": 90.0}}}, "values": {"surface_energy_J_per_m2": 1.66, "work_function_eV": 4.27, "tensile_surface_stress_averaged_over_directions_N_per_m": 1.8, "outer_atoms_move_out_from_slab_middle_A": {"Fe": -0.29}, "moment_within_spheres_of_topmost_atoms_μB": {"Fe": 2.43}, "their_moment_within_spheres_in_the_crystal_μB": {"Fe": 1.94}}, "ground_state": {"method": "r²SCAN", "program": "dft", "energy_above_hull_meV_per_atom": 199, "magnetic_order": "ferromagnetic", "kind_of_order_is_decided_in_this_method": false}, "notes_on_the_results": {"notes": ["The remaining notes are on the crystal's structure and ground state.", "The magnetic order is undecided, since the lowest states are too close to rank with confidence."]}, "run_times": {"this_property": ["The learned potential PET-OMat, first guess at the structure, which DFT may not use (6 atoms): 9 s on 4 vCPUs (Intel Xeon).", "The learned potential PET-OMat, screening and relaxations of candidate slabs, 3 runs (at most 96 atoms): from 28 s (1 face) to 3.0 min (14 faces) on 16 vCPUs (Intel Xeon), summing to 4.1 min.", "r²SCAN relaxation in a fixed cell, 3 runs (spin-polarised, cell with vacuum): from 42 s (24 atoms, 78 k-points, 5 steps) to 57 s (30 atoms, 64 k-points, 5 steps) on 16 vCPUs (AMD EPYC), summing to 2.5 min.", "r²SCAN single point, 3 runs (spin-polarised): from 16 s (6 atoms, 3,640 k-points) to 1.7 min (30 atoms, 132 k-points, cell with vacuum) on 16 vCPUs (AMD EPYC), summing to 2.8 min.", "r²SCAN single point, 3 runs (spin-polarised): from 61 s (6 atoms, 3,780 k-points) to 2.1 min (24 atoms, 180 k-points, cell with vacuum) on 4 vCPUs, summing to 5.1 min.", "Together these used 2.8 vCPU-hours.", "These runs were for 3 cuts of its faces together."]}}